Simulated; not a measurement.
{"formula": "Na2O2", "space_group": "P-62m", "property": "Seebeck coefficient against doping and temperature", "of": {"carriers": "holes"}, "method": {"name": "Boltzmann equation at a constant relaxation time, on r²SCAN's bands with spin–orbit coupling", "program": "The DFT code and BoltzTraP2 26.3.1", "known_error": "In our only tests with gaps over 1 eV in r²SCAN, on three oxides and TiCoSb, whose gaps reach 2.2 eV, it fell short of all 14 measured coefficients, typically by a third."}, "notes": ["BoltzTraP2 interpolated the bands from 77 k-points that symmetry leaves distinct, and misses further points near the edges by about 4 meV.", "Each mass is that of one parabolic band with as many holes and the same conductivity or Seebeck coefficient.", "The values without an axis are for grains of all orientations side by side.", "While one sign of carrier conducts, the coefficient depends on how the relaxation time changes with energy, and not on its length. The second set of values has scattering in proportion to the density of states, which in doped crystals missed measurements by more, nearly always falling short, and sometimes had the wrong sign.", "Doping only moves the Fermi level in the static crystal's bands, which is crude at 10²¹ per cm³. Phonon drag and polarons are left out, and whether the crystal can be so doped or so heated isn't calculated.", "The remaining notes are on the crystal's structure and ground state.", "The gap in r²SCAN is typically 20 to 30% too narrow, by our tests."], "caution": "Some of these results are doubtful; see the notes after them.", "values": {"net_doping_per_cm3": [1e+18, 1e+19, 1e+20, 1e+21], "seebeck_coefficient_microvolt_per_K": {"300 K": [715, 517, 321, 140], "600 K": [803, 605, 407, 216], "900 K": [855, 657, 459, 264]}, "seebeck_coefficient_with_scattering_by_density_of_states_microvolt_per_K": {"300 K": [636, 439, 250, 95], "600 K": [738, 540, 343, 156], "900 K": [794, 595, 397, 204]}, "seebeck_coefficient_by_axis_microvolt_per_K": {"a": {"300 K": [716, 518, 323, 137], "600 K": [790, 592, 394, 199], "900 K": [838, 640, 442, 246]}, "c": {"300 K": [714, 516, 320, 143], "600 K": [814, 615, 418, 228], "900 K": [867, 669, 471, 276]}}, "conductivity_over_relaxation_time_1e18_per_ohm_m_s": {"300 K": [0.008, 0.08, 0.8, 7.8], "600 K": [0.0069, 0.069, 0.68, 6.5], "900 K": [0.0057, 0.057, 0.57, 5.5]}, "conductivity_over_relaxation_time_by_axis_1e18_per_ohm_m_s": {"a": {"300 K": [0.0055, 0.055, 0.55, 5.5], "600 K": [0.0045, 0.045, 0.45, 4.2], "900 K": [0.0035, 0.035, 0.35, 3.3]}, "c": {"300 K": [0.013, 0.13, 1.3, 12], "600 K": [0.012, 0.12, 1.2, 11], "900 K": [0.01, 0.1, 1.0, 9.8]}}, "fermi_level_below_the_valence_band_top_eV": {"300 K": [-0.14, -0.08, -0.02, 0.06], "600 K": [-0.35, -0.23, -0.11, 0.02], "900 K": [-0.59, -0.41, -0.23, -0.04]}, "conductivity_mass_in_electron_masses": {"300 K": [3.5, 3.5, 3.5, 3.6], "600 K": [4.1, 4.1, 4.1, 4.3], "900 K": [4.9, 4.9, 5.0, 5.2]}, "seebeck_mass_in_electron_masses": {"300 K": [5.6, 5.6, 5.6, 5.6], "600 K": [5.5, 5.5, 5.5, 5.5], "900 K": [5.5, 5.5, 5.5, 5.5]}, "highest_power_factor_over_relaxation_time_1e10_W_per_m_K2_s": {"300 K": 15, "600 K": 30, "900 K": 38}, "doping_at_that_power_factor_per_cm3": {"300 K": 9e+20, "600 K": 1e+21, "900 K": 1e+21}, "seebeck_coefficient_at_that_power_factor_microvolt_per_K": {"300 K": 149, "600 K": 216, "900 K": 264}, "gap_of_these_bands_eV": 2.48}, "structure": {"cell": {"a": 6.156, "c": 4.435}, "sites": [["Na", "3f", 0.2999, 0, 0], ["Na", "3g", 0.6343, 0, 0.5], ["O", "2e", 0, 0, 0.3289], ["O", "4h", "1/3", "2/3", 0.1732]], "relaxed_in": "r²SCAN", "starting_structure": "a measured one from the Crystallography Open Database"}, "ground_state": {"method": "r²SCAN", "program": "dft", "energy_above_hull_meV_per_atom": 0, "magnetic_order": "none"}, "notes_on_the_results": {"notes": ["The bands have a gap of 2.48 eV, against a gap of 2.50 eV without spin–orbit coupling.", "Within 0.3 eV of their top, the valence bands have maxima at Γ (one valley), at Γ (one valley, 0.03 eV lower) and at K (2 valleys, shared by 2 bands, 0.18 eV lower). Valleys with a barrier of under 15 meV between them count as one.", "The highest power factor is sought among the dopings of 10¹⁷ to 10²¹ per cm³ that give the coefficient the carriers' own sign, and leave the Fermi level within 0.5 eV of the gap. At 600 and 900 K it is still rising at one of those limits."]}, "run_times": {"this_property": ["r²SCAN+SOC single point with band energies, 2 runs (12 atoms, 80 k-points): 10 s (bands at 35 k-points) and 13 s (bands at 72 k-points) on 16 vCPUs (AMD EPYC).", "r²SCAN+SOC single point with band energies (12 atoms, 80 k-points, bands at 10 k-points): 15 s on 4 vCPUs (AMD EPYC).", "BoltzTraP2, band interpolation and Boltzmann transport (12 atoms, 18 bands, 77 irreducible k-points): 9 s on 4 vCPUs (Intel Xeon).", "BoltzTraP2, band interpolation and search for valleys (12 atoms, 18 bands, 77 irreducible k-points): 3 s on 4 vCPUs (Intel Xeon).", "Together these used 7.9 vCPU-minutes."]}}